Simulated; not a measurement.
{"formula": "HgZn2Te3", "space_group": "Cc", "property": "effective masses", "method": {"name": "r²SCAN+rVV10 without spin–orbit coupling or phonons, as the bare bands' conductivity masses, averaged over each edge's carriers at 300 K", "program": "The DFT code and BoltzTraP2 26.3.1", "known_error": "In our tests against HSE06 with spin–orbit coupling, r²SCAN's mean masses were 8% off for the electrons of 12 semiconductors and 13% off for the holes of nine, which were mostly too light."}, "notes": ["A carrier's mass is the harmonic mean over directions.", "The distance to the next band is the least at one k-point, among the states within 0.1 eV of the edge.", "Spin–orbit coupling on its heavy atoms can change the masses markedly.", "The remaining notes are on the crystal's structure and ground state.", "Without spin–orbit coupling, a narrow gap in r²SCAN+rVV10 of a compound of Sb, Te, Hg or Tl can be too wide as well as too narrow.", "With spin–orbit coupling a gap in r²SCAN+rVV10 is usually too narrow, so it needn't be nearer the real one than the gap without."], "structure": {"cell": {"a": 7.609, "b": 13.22, "c": 7.603, "beta": 109.23}, "sites": [["Hg", "4a", 0, 0.0868, 0], ["Zn", "4a", 0.0021, 0.2538, 0.5027], ["Zn", "4a", 0.0018, 0.417, 0.0013], ["Te", "4a", 0.1088, 0.418, 0.3689], ["Te", "4a", 0.1344, 0.2604, 0.871], ["Te", "4a", 0.1372, 0.0925, 0.3911]], "relaxed_in": "r²SCAN+rVV10", "starting_structure": "a calculated one from the Alexandria database"}, "values": {"electron_mass_mₑ": 0.084, "electron_masses_by_direction_mₑ": {"at 12° from the normal to the bc plane": 0.081, "along b": 0.083, "at 12° from c": 0.087}, "electron_density_of_states_mass_mₑ": 0.078, "effective_density_of_conduction_states_at_300_K_per_cm3": 5.5e+17, "conduction_bottom_at": "Γ", "distance_to_the_next_conduction_band_eV": 0.51, "hole_mass_mₑ": 0.51, "hole_masses_by_direction_mₑ": {"at 7° from [101]": 0.41, "at 7° from [10−1]": 0.5, "along b": 0.66}, "hole_density_of_states_mass_mₑ": 1.2, "effective_density_of_valence_states_at_300_K_per_cm3": 3.2e+19, "valence_top_at": "Γ", "distance_to_the_next_valence_band_eV": 0.0}, "ground_state": {"method": "r²SCAN+rVV10", "program": "dft", "energy_above_hull_meV_per_atom": 4, "magnetic_order": "none"}, "run_times": {"this_property": ["r²SCAN+rVV10 single point with band energies, 6 runs (12 atoms, 4×4×4 k-mesh): from 17 s (bands at 52 k-points) to 1.7 min (bands at 320 k-points) on 16 vCPUs (AMD EPYC), summing to 4.5 min.", "BoltzTraP2, band interpolation and Boltzmann transport (12 atoms, 4 bands, 749 irreducible k-points): 31 s on 4 vCPUs (Intel Xeon).", "Together these used 73 vCPU-minutes."]}}